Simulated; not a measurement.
{"formula": "Co5Ga6", "space_group": "Immm", "property": "altermagnetism and spin splitting", "method": {"name": "r²SCAN", "program": "dft", "known_error": "Its classing of a given order agreed with a second analysis for all 137 antiferromagnets in our tests, so it is as sure as the calculated order and structure."}, "notes": ["The remaining notes are on the crystal's structure and ground state.", "r²SCAN puts the magnetic metals Cr, Fe and Co too low in energy beside many of their compounds, so one that has been made can seem unstable, most of all where that element is among its competing phases.", "r²SCAN can give a metal moments that are too large, or that the real one lacks, and can choose the wrong order."], "caution": "The crystal's structure or ground state is in some doubt; see the notes after the results.", "structure": {"cell": {"a": 4.039, "b": 5.594, "c": 12.073}, "sites": [["Co", "2a", 0, 0, 0], ["Co", "4i", 0, 0, 0.3277], ["Co", "4j", 0.5, 0, 0.1626], ["Ga", "4h", 0, 0.2353, 0.5], ["Ga", "8l", 0, 0.2575, 0.1622]], "relaxed_in": "r²SCAN", "starting_structure": "a calculated one from the Alexandria database"}, "values": {"is_altermagnet": false, "largest_spin_moment_within_a_sphere_μB": 0.8}, "ground_state": {"method": "r²SCAN", "program": "dft", "energy_above_hull_meV_per_atom": 11, "magnetic_order": "antiferromagnetic"}, "notes_on_the_results": {"notes": ["In the calculated order, spins are opposed in all of the Co2–Co3 pairs at 2.80 Å and in half of the Co1–Co3 pairs at 2.82 Å. An element's sites are numbered as they come in the structure. The real crystal's pattern can be another.", "It isn't an altermagnet, since a translation takes one spin's atoms to the other's, which makes the two spins' bands the same at every k-point. None of the orders that were searched is one.", "The remaining notes are on the crystal's structure and ground state.", "In its magnetic order, a distortion strains the crystal by up to 0.5% and shifts atoms by up to 0.01 Å, which is averaged out in the structure that is given."]}}